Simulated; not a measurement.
{"formula": "RbNaFeCl4", "space_group": "P2_1", "property": "band gap", "method": {"name": "HSE06, without phonons or spin–orbit coupling", "program": "dft", "known_error": "In our tests on 44 magnetic insulators of 3d metals, HSE06 missed the measured gap, mostly an edge of absorption, by 0.7 eV on average, and was usually too wide."}, "notes": ["Excitations within a partly filled d shell can absorb light far below this gap.", "Coordinates of k are in the reciprocal axes of the conventional cell.", "The remaining notes are on the crystal's structure and ground state.", "r²SCAN+U+rVV10 can choose the wrong magnetic order, or give one to a crystal that really has none.", "With a U, an order of the d orbitals can distort a crystal far more than it really does."], "caution": "The crystal's structure or ground state is in some doubt; see the notes after the results.", "structure": {"cell": {"a": 6.73, "b": 6.867, "c": 8.561, "beta": 108.16}, "sites": [["Rb", "2a", 0.2434, 0, 0.4349], ["Na", "2a", 0.2795, 0.0128, 0.9457], ["Fe", "2a", 0.2685, 0.4932, 0.1688], ["Cl", "2a", 0.0326, 0.372, 0.9306], ["Cl", "2a", 0.0929, 0.477, 0.3628], ["Cl", "2a", 0.4758, 0.7443, 0.7776], ["Cl", "2a", 0.4961, 0.2462, 0.7816]], "relaxed_in": "r²SCAN+U+rVV10 (U = 2.5 eV on Fe)", "starting_structure": "a calculated one from the Alexandria database"}, "values": {"band_gap_eV": 3.76, "gap_type": "direct", "valence_top_at": "Γ", "conduction_bottom_at": "Γ", "least_direct_gap_eV": 3.76, "sizes_of_the_largest_moments_within_atomic_spheres_μB": {"Fe": 3.49}}, "ground_state": {"method": "r²SCAN+U+rVV10", "program": "dft", "energy_above_hull_meV_per_atom": 63, "band_gap_eV": 3.06, "magnetic_order": "antiferromagnetic"}, "notes_on_the_results": {"notes": ["The valence bands are as high at the zone-boundary point k = (0.5, 0, −0.5), to within 0.01 eV.", "The remaining notes are on the crystal's structure and ground state.", "The crystal's relaxation moved far from the starting structure.", "The crystal's relaxation began in space group P2_1/m with 14 atoms in the primitive cell, and didn't keep that symmetry."]}, "run_times": {"this_property": ["HSE06 single point with band energies (14 atoms, 18 k-points, bands at 7 k-points, spin-polarised): 92 s on 16 vCPUs (Intel Xeon)."]}}